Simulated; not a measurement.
{"title": "On InF₃(01-12), one In atom takes 1 SCH₃ in exchange for the surface's halide", "sort": "ligand exchange", "process": "A model of a step in thermal atomic layer etching. Materials and reagents are varied systematically, so this pair needn't be a known or workable etch.", "surface": "InF₃(01-12). The reacting atom is one of the top In atoms, chosen for its low coordination. It starts with 6 F as neighbours, of which no F is terminal.", "notation": "Each energy is that of its equation's right side less the left, so it's negative where energy is released. What isn't in square brackets is a gas.", "series": [{"series": "On fluorides and fluorinated surfaces, a metal atom takes 1 SCH₃ in exchange for the surface's halide", "what_changes": "the surface", "here": "InF₃(01-12)"}, {"series": "On InF₃(01-12), one In atom takes 1 of an anionic ligand in exchange for the surface's halide", "what_changes": "the ligand", "here": "SCH₃"}, {"series": "On InF₃(01-12), one In atom takes one SCH₃ after another", "what_changes": "their number", "here": 1}], "method": {"slab": "The slab was cut from the crystal, at r²SCAN+rVV10's lattice, as a stoichiometric and nonpolar one whose ending the learned potential PET-MAD chose. Both its sides were relaxed in r²SCAN+rVV10 before its lowest atoms were held. As it relaxed, the face rebuilt itself, so that its top octahedra share edges in pairs, and none has a terminal F. For this record DFT relaxed all but the 24 held atoms of the slab's 96 (In₂₄F₇₂), in a periodic cell of 11.46 by 11.74 Å at 61° (1.17 nm²) that is 30 Å high.", "dft": "Plane-wave PAW DFT in our DFT code, with a cutoff of 570 eV (around which the plane waves fade out), the Γ point alone, Gaussian smearing of 0.02 eV and a dipole correction. Each gas is one molecule in a box, at the same cutoff. Structures were converged on r²SCAN+rVV10's own forces, to 0.03 eV/Å unless a doubt says otherwise, by our optimiser, in which a learned potential only chooses the next point. Each energy is then a single point with a search for lower electronic states, magnetic ones included. The values in HSE06-D3(BJ), rev-vdW-DF2, RPBE and ωB97M-V are such single points on r²SCAN+rVV10's structures, and not those methods' own minima or saddles. RPBE has no dispersion term, so can put a state that dispersion binds, as it does a large adsorbed molecule, far too high.", "search": "Each changed surface was searched with the potential PET-MAD-S 1.6, learned from r²SCAN without spin, with D3(BJ) added, in 144 to 480 relaxations from random starts, short hot dynamics, ligands placed anew and hops of anions. Only forms in which every ligand is whole and bonded to the reacting atom, and no other metal atom has moved by over 1.6 Å, were counted. Those counts include a deeper search, from new starts and with more moves of anions, for the surface without its In atom and 3 F. The vacancy was also searched without the limit on moves, which found nothing over 0.1 eV below the given form. More starts were then made from these states' forms and their relatives' (with other ligands, or more or fewer, on this slab or a like one), and most were first relaxed and ranked with a second learned potential. Such a start led DFT to the given form of [the surface without its In atom and 3 F]. This record's counts and times leave out that ranking, and the starts that weren't kept. Molecules' shapes and spins were searched with the learned potential OrbMol-v2. DFT relaxed the lowest one or few of each, and its own lowest is given. A lower form may exist.", "crystal": "The bulk crystal is InF₃ in the space group R-3c, relaxed in r²SCAN+rVV10, with a 5×5×5 mesh of k-points."}, "known_errors": ["This sort missed our check against the temperatures at which chlorosilanes and TiCl₄ begin to etch fluoride powders, which tests only an order. Over 17 cases, the energy of an atom's whole removal from one flat face in r²SCAN+rVV10 put 28 of 38 like pairs (74%) in the measured order, where the mark was 75% and chance gives 50%. Those cases rest on seven slabs, and no other ligand or sort of surface was tested.", "A search with twice the effort and another seed led DFT to a form of one of the changed surfaces over 0.1 eV lower in 11 of 46 repeated cases (by up to 1.33 eV). Those repeats were made without any deeper search. On halides, slabs with 1.5 to 2.1 times the atoms changed 12 cases' energies by 0.076 eV on average (2.1% of their mean size), and by at most 0.22. VASP, on the same structures and where it found the same total moments, changed 26 cases' energies by 0.035 eV on average (1.3% of their mean size), and by at most 0.18. A finer k-mesh changed 24 cases' energies by 0.007 eV on average (0.2% of their mean size), and by at most 0.08.", "With two or more ligands on the atom, one search alone can miss a far lower form. ", "Molecules and crystals passed our check of the changes between like cases, against measured or tabulated enthalpies, which include the vibrations that these energies lack. r²SCAN+rVV10's mean errors, with their shares of the enthalpies' mean size, were 0.17 eV (5%) for 19 sublimations of halides, 0.10 eV (9%) for 13 gaseous dimers and adducts, 0.31 eV (33%) for 9 gas reactions that each exchange two to four F for Cl (half of it from InF₃ alone) and 0.33 eV (35%) for 4 reactions that form gaseous acetylacetonates. In the first two groups its values mostly lie above the enthalpies. On r²SCAN+rVV10's structures the four shares were 4, 8, 50 and 52% in HSE06-D3(BJ); 11, 10, 39 and 46% in rev-vdW-DF2; 43, 42, 41 and 53% in RPBE; 4, 5, 35 and 24% in ωB97M-V.", "Energies are electronic ones, extrapolated to no smearing, with no zero-point, thermal or entropy terms and no spin–orbit coupling. They hold for this slab and coverage, and the slab's size wasn't varied for this case.", "These are differences between minima. No barrier was calculated, nor any decomposition of the ligands, and each gas is the one written molecule, though some would condense or form larger ones."], "values": [{"quantity": "energy to take up the last ligand from its acid", "definition": "[the starting surface] + CH₃SH → [the surface with 1 SCH₃ on its In atom and 1 F fewer] + HF", "eV": {"r²SCAN+rVV10": -0.31, "HSE06-D3(BJ)": -0.49, "rev-vdW-DF2": -0.42, "RPBE": -0.06, "ωB97M-V": -0.28}, "agreement": "The 4 methods with dispersion agree on the sign, and span 0.21 eV, or 68% of r²SCAN+rVV10's value. RPBE, without dispersion, has the same sign as r²SCAN+rVV10."}, {"quantity": "energy for the atom to leave with its ligands", "definition": "[the surface with 1 SCH₃ on its In atom and 1 F fewer] → [the surface without its In atom and 3 F] + InF₂(SCH₃)", "eV": {"r²SCAN+rVV10": 4.66, "HSE06-D3(BJ)": 4.3, "rev-vdW-DF2": 3.73, "RPBE": 2.1, "ωB97M-V": 4.46}, "agreement": "The 4 methods with dispersion agree on the sign, and span 0.93 eV, or 20% of r²SCAN+rVV10's value. RPBE, without dispersion, has the same sign as r²SCAN+rVV10."}, {"quantity": "energy for the atom to leave as its plain halide", "definition": "[the starting surface] → [the surface without its In atom and 3 F] + InF₃", "eV": {"r²SCAN+rVV10": 4.86, "HSE06-D3(BJ)": 4.41, "rev-vdW-DF2": 3.85, "RPBE": 2.49, "ωB97M-V": 4.68}, "agreement": "The 4 methods with dispersion agree on the sign, and span 1.01 eV, or 21% of r²SCAN+rVV10's value. RPBE, without dispersion, has the same sign as r²SCAN+rVV10."}, {"quantity": "energy of the whole removal from this site", "definition": "[the starting surface] + CH₃SH → [the surface without its In atom and 3 F] + InF₂(SCH₃) + HF", "eV": {"r²SCAN+rVV10": 4.35, "HSE06-D3(BJ)": 3.81, "rev-vdW-DF2": 3.31, "RPBE": 2.04, "ωB97M-V": 4.17}, "agreement": "The 4 methods with dispersion agree on the sign, and span 1.04 eV, or 24% of r²SCAN+rVV10's value. RPBE, without dispersion, has the same sign as r²SCAN+rVV10."}, {"quantity": "energy of the whole removal from the bulk crystal", "definition": "[one In atom's share of the bulk crystal] + CH₃SH → InF₂(SCH₃) + HF", "eV": {"r²SCAN+rVV10": 3.16, "HSE06-D3(BJ)": 2.73, "rev-vdW-DF2": 2.4, "RPBE": 1.49, "ωB97M-V": 3.01}, "agreement": "The 4 methods with dispersion agree on the sign, and span 0.76 eV, or 24% of r²SCAN+rVV10's value. RPBE, without dispersion, has the same sign as r²SCAN+rVV10."}], "states": {"about": "All of these are r²SCAN+rVV10's, unless a key names another method. An atom's number is its place in the cell, and a bonded neighbour is any atom within about 1.3 times the sum of the covalent radii. A slab's gap and edges are those of the whole thin slab at its k-points, surface states and underside included, so they aren't the material's own. Where a molecule has no bound empty level, its LUMO is a state of its box. The dipole is the whole cell's, and is positive where its positive end is on top. Numbers differ from state to state. Positions are those of the reacting atom, its ligands and their bonded neighbours, or of the atoms around a vacancy, with the vacuum along +z.", "each": [{"state": "the starting surface", "formula": "In₂₄F₇₂", "bonded_neighbours_Å": {"In22": "F41 2.08, F42 2.08, F74 2.09, F86 2.09, F88 2.10, F91 2.13"}, "bonds_that_tie_it_to_the_surface_Å": {"In22": [2.08, 2.08, 2.09, 2.09, 2.1, 2.13]}, "bader_charges_e": {"In22": 2.23}, "gap_eV": {"r²SCAN+rVV10": 4.75, "HSE06-D3(BJ)": 6.19}, "band_edges_from_the_vacuum_eV": {"r²SCAN+rVV10": {"highest_filled": -9.62, "lowest_empty": -4.87}, "HSE06-D3(BJ)": {"highest_filled": -10.73, "lowest_empty": -4.55}}, "dipole_e_Å": -0.01, "positions_Å": "In22 2.01 -0.08 14.93; F41 0.46 1.10 15.64; F42 1.37 0.62 13.08; F74 3.32 1.38 15.64; F86 3.42 -1.03 13.72; F88 0.45 -1.48 14.90; F91 3.22 -1.28 16.20"}, {"state": "the surface with 1 SCH₃ on its In atom and 1 F fewer", "formula": "In₂₄CH₃SF₇₁", "other_starts_relaxed_by_dft_lie_higher_by_eV": [0.07, 0.24], "bonded_neighbours_Å": {"In22": "F42 2.08, F41 2.09, F85 2.10, F87 2.12, F73 2.13, S96 2.56"}, "bonds_that_tie_it_to_the_surface_Å": {"In22": [2.08, 2.09, 2.1, 2.12, 2.13]}, "ligands'_bonds_to_metal_atoms_Å": ["SCH₃: S96–In22 2.56, S96–In24 2.57"], "rise_from_its_starting_place_Å": 0.08, "bader_charges_e": {"In22": 2.08, "S96": -0.43, "sum over the ligands": -0.32}, "gap_eV": {"r²SCAN+rVV10": 2.94, "HSE06-D3(BJ)": 3.84}, "band_edges_from_the_vacuum_eV": {"r²SCAN+rVV10": {"highest_filled": -7.27, "lowest_empty": -4.33}, "HSE06-D3(BJ)": {"highest_filled": -7.84, "lowest_empty": -4.01}}, "dipole_e_Å": 0.31, "positions_Å": "In22 1.96 -0.08 15.01; In24 4.41 -2.51 14.95; F41 0.35 1.07 15.68; F42 1.36 0.58 13.13; F73 3.24 1.52 15.58; F85 3.47 -0.97 13.86; F87 0.41 -1.52 14.93; S96 3.34 -1.18 16.87; C97 2.23 -2.32 17.77; H98 2.82 -3.15 18.15; H99 1.81 -1.75 18.60; H100 1.44 -2.69 17.13"}, {"state": "CH₃SH", "formula": "CH₄S", "bonded_neighbours_Å": {"H1": "S2 1.34"}, "bader_charges_e": {"H1": -0.06, "S2": 0.02}}, {"state": "HF", "formula": "HF", "bonded_neighbours_Å": {"H1": "F2 0.92"}, "bader_charges_e": {"H1": 0.72, "F2": -0.72}}, {"state": "the surface without its In atom and 3 F", "formula": "In₂₃F₆₉", "other_starts_relaxed_by_dft_lie_higher_by_eV": [0.22, 0.49, 0.71, 0.75], "bonded_neighbours_Å": {"F41": "In21 2.05, In8 2.10", "In21": "F40 1.93, F34 2.05, F41 2.05, F81 2.09, F69 2.09", "F40": "In21 1.93", "F84": "In9 2.07, In23 2.17", "F72": "In20 2.10, In17 2.14", "In23": "F59 2.07, F75 2.09, F68 2.10, F87 2.10, F74 2.15, F84 2.17", "F87": "In23 2.10, In9 2.14", "In9": "F84 2.07, F77 2.09, F82 2.10, F88 2.10, F43 2.10, F87 2.14"}, "gap_eV": {"r²SCAN+rVV10": 3.93, "HSE06-D3(BJ)": 5.39}, "dipole_e_Å": -0.36, "positions_Å": "In9 -5.19 -0.58 14.92; In21 -0.12 1.24 14.42; In23 -7.16 -3.26 14.96; F40 -0.06 1.31 16.34; F41 1.30 0.51 13.12; F72 3.00 3.24 15.85; F84 -6.94 -1.30 14.07; F87 -6.02 -2.05 16.24"}, {"state": "InF₂(SCH₃)", "formula": "InCH₃SF₂", "bonded_neighbours_Å": {"In1": "F2 1.93, F3 1.95, S4 2.34"}, "bader_charges_e": {"In1": 1.71, "F2": -0.7, "F3": -0.72, "S4": -0.38}, "homo_lumo_gap_eV": {"r²SCAN+rVV10": 3.73, "HSE06-D3(BJ)": 4.56}, "positions_Å": "In1 8.71 7.55 7.96; F2 9.67 6.78 6.47; F3 8.64 9.49 7.81; S4 7.69 6.54 9.81; C5 7.03 8.03 10.64; H6 6.54 7.67 11.54; H7 7.83 8.71 10.93; H8 6.31 8.54 10.02"}, {"state": "InF₃", "formula": "InF₃", "bonded_neighbours_Å": {"In1": "F4 1.92, F3 1.92, F2 1.92"}, "bader_charges_e": {"In1": 2.05, "F4": -0.68}}]}, "run_times": ["r²SCAN+rVV10 relaxation in our DFT code, with the learned potential PET-MAD choosing the steps, 14 runs (92 to 100 atoms): 27 to 98 s each on 16 vCPUs (AMD EPYC, AMD EPYC 9755, Intel Xeon).", "r²SCAN+rVV10 single point in our DFT code, with a search for lower electronic states, 14 runs (92 to 100 atoms): 34 to 146 s each on 16 vCPUs (AMD EPYC, AMD EPYC 9755, Intel Xeon, Intel Xeon 6975P-C).", "search for low forms with the learned potential PET-MAD and D3(BJ), 5 runs (92 to 100 atoms): 867 to 2,732 s each on 16 vCPUs (AMD EPYC, Intel Xeon).", "search for low forms with the learned potential PET-MAD and D3(BJ) (96 atoms): 1,426 s on 32 vCPUs (AMD EPYC).", "rev-vdW-DF2 single point in our DFT code, with a search for lower electronic states, 4 runs (92 to 100 atoms): 29 to 76 s each on 16 vCPUs (AMD EPYC, AMD EPYC 9755, Intel Xeon 6975P-C).", "RPBE single point in our DFT code, with a search for lower electronic states, 4 runs (92 to 100 atoms): 19 to 54 s each on 16 vCPUs (AMD EPYC, AMD EPYC 9755, Intel Xeon 6975P-C).", "HSE06-D3(BJ) single point in our DFT code, with a search for lower electronic states, 2 runs (92 to 96 atoms): 15 s each on one H200.", "ωB97M-V single point in our DFT code, with a search for lower electronic states, 2 runs (92 to 96 atoms): 20 to 52 s each on one H200.", "HSE06-D3(BJ) single point in our DFT code, with a search for lower electronic states, 2 runs (92 to 100 atoms): 12 to 15 s each on one H100.", "ωB97M-V single point in our DFT code, with a search for lower electronic states, 2 runs (92 to 100 atoms): 25 to 28 s each on one H100.", "search for a molecule's low forms with the learned potential OrbMol-v2, 4 runs (2 to 8 atoms): 11 to 22 s each on 8 vCPUs (AMD EPYC).", "r²SCAN+rVV10 relaxation of a molecule in our DFT code, with the learned potential OrbMol-v2 choosing the steps, 4 runs (2 to 8 atoms): 12 to 39 s each on 16 vCPUs (AMD EPYC, Intel Xeon).", "r²SCAN+rVV10 single point of a molecule in our DFT code, with a search for lower electronic states, 4 runs (2 to 8 atoms): 32 to 67 s each on 8 vCPUs (AMD EPYC).", "rev-vdW-DF2 single point of a molecule in our DFT code, with a search for lower electronic states, 4 runs (2 to 8 atoms): 18 to 47 s each on 8 vCPUs (AMD EPYC).", "RPBE single point of a molecule in our DFT code, with a search for lower electronic states, 4 runs (2 to 8 atoms): 9 to 26 s each on 8 vCPUs (AMD EPYC).", "HSE06-D3(BJ) single point of a molecule in our DFT code, with a search for lower electronic states, 3 runs (2 to 6 atoms): 19 to 25 s each on 8 vCPUs (AMD EPYC).", "ωB97M-V single point of a molecule in our DFT code, with a search for lower electronic states, 3 runs (2 to 6 atoms): 58 to 85 s each on 8 vCPUs (AMD EPYC).", "HSE06-D3(BJ) single point of a molecule in our DFT code, with a search for lower electronic states (8 atoms): 11 s on one H100.", "ωB97M-V single point of a molecule in our DFT code, with a search for lower electronic states (8 atoms): 17 s on one H100.", "r²SCAN+rVV10 single point of the bulk crystal in our DFT code, with a search for lower electronic states (8 atoms): 4 s on 16 vCPUs (AMD EPYC).", "rev-vdW-DF2 single point of the bulk crystal in our DFT code, with a search for lower electronic states (8 atoms): 5 s on 16 vCPUs (AMD EPYC).", "RPBE single point of the bulk crystal in our DFT code, with a search for lower electronic states (8 atoms): 4 s on 16 vCPUs (AMD EPYC).", "HSE06-D3(BJ) single point of the bulk crystal in our DFT code, with a search for lower electronic states (8 atoms): 83 s on 16 vCPUs (AMD EPYC).", "ωB97M-V single point of the bulk crystal in our DFT code, with a search for lower electronic states (8 atoms): 22 s on one H200."]}